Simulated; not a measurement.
{"series": "The ions of MCp2Cl2, in the gas", "what_changes": "the central atom, M", "about": "These values are gathered from the members' own records, and the series may have further members that aren't given here. A pair of members is compared in the methods that have both. The methods disagree on it if two put it in opposite orders, each by more than any stated margin, and it's otherwise too close to tell if one is within that margin. Signs are counted likewise. A percentage is null where the mean size is within the margin. Agreement between methods doesn't show that they're right.", "quantities": [{"quantity": "the vertical ionisation energy, in eV", "methods_and_checks": ["Single points in PySCF, in a triple-zeta basis with diffuse functions (quadruple zeta for CCSD(T)), on ωB97X-D3(BJ) structures, with a shared spin–orbit shift and, unless the value is vertical, zero-point energy. A member may never have been made. The check that follows covers only the members that are marked as within it. On 24 measured vertical ionisation energies of transition metals' compounds (d⁰ and d¹⁰ halides and oxides, metallocenes and two carbonyls), ωB97M-V is off by a mean of 0.22 eV (2.3%), which passes the limit of 5% that was set beforehand, as do its trends."], "members": [{"member": "TiCp2Cl2", "ωB97M-V": 8.5, "PBE0-D3(BJ)": 8.18, "r²SCAN-D4": 8.0, "B2GP-PLYP-D3(BJ)": 8.37}, {"member": "ZrCp2Cl2", "ωB97M-V": 8.77, "PBE0-D3(BJ)": 8.43, "r²SCAN-D4": 8.24, "B2GP-PLYP-D3(BJ)": 8.58}, {"member": "HfCp2Cl2", "ωB97M-V": 8.74, "PBE0-D3(BJ)": 8.39, "r²SCAN-D4": 8.19, "B2GP-PLYP-D3(BJ)": 8.55}, {"member": "MoCp2Cl2", "ωB97M-V": 6.97, "PBE0-D3(BJ)": 6.8, "r²SCAN-D4": 6.7, "B2GP-PLYP-D3(BJ)": 6.81}], "agreement": {"margin": 0.05, "all methods": {"on_each_member's_sign": {"agree": 4, "disagree": 0}, "on_each_pair's_order": {"agree": 5, "disagree": 0, "too_close_to_tell": 1}}, "PBE0-D3(BJ) against ωB97M-V": {"on_each_member's_sign": {"agree": 4, "disagree": 0}, "on_each_pair's_order": {"agree": 5, "disagree": 0, "too_close_to_tell": 1}, "mean_difference": -0.295, "mean_absolute_difference_as_percent_of_the_mean_size": 3.6, "mean_absolute_difference_in_changes_between_members_as_percent_of_their_mean_size": 9.9}, "r²SCAN-D4 against ωB97M-V": {"on_each_member's_sign": {"agree": 4, "disagree": 0}, "on_each_pair's_order": {"agree": 5, "disagree": 0, "too_close_to_tell": 1}, "mean_difference": -0.462, "mean_absolute_difference_as_percent_of_the_mean_size": 5.6, "mean_absolute_difference_in_changes_between_members_as_percent_of_their_mean_size": 15.4}, "B2GP-PLYP-D3(BJ) against ωB97M-V": {"on_each_member's_sign": {"agree": 4, "disagree": 0}, "on_each_pair's_order": {"agree": 5, "disagree": 0, "too_close_to_tell": 1}, "mean_difference": -0.167, "mean_absolute_difference_as_percent_of_the_mean_size": 2.0, "mean_absolute_difference_in_changes_between_members_as_percent_of_their_mean_size": 3.7}}}, {"quantity": "the adiabatic ionisation energy, in eV", "methods_and_checks": ["Single points in PySCF, in a triple-zeta basis with diffuse functions (quadruple zeta for CCSD(T)), on ωB97X-D3(BJ) structures, with a shared spin–orbit shift and, unless the value is vertical, zero-point energy. A member may never have been made. Each ion has the lowest form that any start reached. Other isomers weren't searched for, and may lie lower. The check that follows covers only the members that are marked as within it. On 23 measured adiabatic ionisation energies of transition metals' compounds (small oxides, carbonyls, Cp compounds and three monofluorides), ωB97M-V is off by a mean of 0.22 eV (2.9%), which passes the limit of 5% that was set beforehand, as do its trends."], "members": [{"member": "TiCp2Cl2", "ωB97M-V": 8.24, "PBE0-D3(BJ)": 7.97, "r²SCAN-D4": 7.82, "B2GP-PLYP-D3(BJ)": 8.18}, {"member": "ZrCp2Cl2", "ωB97M-V": 8.46, "PBE0-D3(BJ)": 8.19, "r²SCAN-D4": 8.03, "B2GP-PLYP-D3(BJ)": 8.35}, {"member": "HfCp2Cl2", "ωB97M-V": 8.43, "PBE0-D3(BJ)": 8.16, "r²SCAN-D4": 7.99, "B2GP-PLYP-D3(BJ)": 8.32}, {"member": "MoCp2Cl2", "ωB97M-V": 6.65, "PBE0-D3(BJ)": 6.5, "r²SCAN-D4": 6.42, "B2GP-PLYP-D3(BJ)": 6.5}], "agreement": {"margin": 0.05, "all methods": {"on_each_member's_sign": {"agree": 4, "disagree": 0}, "on_each_pair's_order": {"agree": 5, "disagree": 0, "too_close_to_tell": 1}}, "PBE0-D3(BJ) against ωB97M-V": {"on_each_member's_sign": {"agree": 4, "disagree": 0}, "on_each_pair's_order": {"agree": 5, "disagree": 0, "too_close_to_tell": 1}, "mean_difference": -0.24, "mean_absolute_difference_as_percent_of_the_mean_size": 3.0, "mean_absolute_difference_in_changes_between_members_as_percent_of_their_mean_size": 6.4}, "r²SCAN-D4 against ωB97M-V": {"on_each_member's_sign": {"agree": 4, "disagree": 0}, "on_each_pair's_order": {"agree": 5, "disagree": 0, "too_close_to_tell": 1}, "mean_difference": -0.38, "mean_absolute_difference_as_percent_of_the_mean_size": 4.8, "mean_absolute_difference_in_changes_between_members_as_percent_of_their_mean_size": 11.4}, "B2GP-PLYP-D3(BJ) against ωB97M-V": {"on_each_member's_sign": {"agree": 4, "disagree": 0}, "on_each_pair's_order": {"agree": 5, "disagree": 0, "too_close_to_tell": 1}, "mean_difference": -0.108, "mean_absolute_difference_as_percent_of_the_mean_size": 1.4, "mean_absolute_difference_in_changes_between_members_as_percent_of_their_mean_size": 4.8}}}, {"quantity": "the adiabatic electron affinity, in eV", "methods_and_checks": ["Single points in PySCF, in a triple-zeta basis with diffuse functions (quadruple zeta for CCSD(T)), on ωB97X-D3(BJ) structures, with a shared spin–orbit shift and, unless the value is vertical, zero-point energy. A member may never have been made. Each ion has the lowest form that any start reached. Other isomers weren't searched for, and may lie lower. The check that follows covers only the members that are marked as within it. On 36 measured adiabatic electron affinities of transition metals' compounds (mostly oxides and carbonyls, with only two halides), ωB97M-V is off by a mean of 0.20 eV (9.8%), which passes the limit of 12% that was set beforehand, as do its trends."], "members": [{"member": "TiCp2Cl2", "ωB97M-V": 2.09, "PBE0-D3(BJ)": 1.85, "r²SCAN-D4": 1.68, "B2GP-PLYP-D3(BJ)": 1.44}, {"member": "ZrCp2Cl2", "ωB97M-V": 0.97, "PBE0-D3(BJ)": 0.92, "r²SCAN-D4": 0.95, "B2GP-PLYP-D3(BJ)": 0.81}, {"member": "HfCp2Cl2", "ωB97M-V": 0.59, "PBE0-D3(BJ)": 0.61, "r²SCAN-D4": 0.65, "B2GP-PLYP-D3(BJ)": 0.52}, {"member": "MoCp2Cl2", "note": "MoCp2Cl2⁻ has 1 stretched or broken Mo–Cl bond (4.59 Å). Without the long bond, its pieces are C10H10ClMo (Hirshfeld charge -0.28) and Cl (Hirshfeld charge -0.72). So this value isn't comparable with an intact ion's.", "ωB97M-V": 1.73, "PBE0-D3(BJ)": 1.58, "r²SCAN-D4": 1.56, "B2GP-PLYP-D3(BJ)": 1.39}], "agreement": {"margin": 0.05, "all methods": {"on_each_member's_sign": {"agree": 4, "disagree": 0}, "on_each_pair's_order": {"agree": 5, "disagree": 0, "too_close_to_tell": 1}}, "PBE0-D3(BJ) against ωB97M-V": {"on_each_member's_sign": {"agree": 4, "disagree": 0}, "on_each_pair's_order": {"agree": 6, "disagree": 0}, "mean_difference": -0.105, "mean_absolute_difference_as_percent_of_the_mean_size": 8.6, "mean_absolute_difference_in_changes_between_members_as_percent_of_their_mean_size": 16.7}, "r²SCAN-D4 against ωB97M-V": {"on_each_member's_sign": {"agree": 4, "disagree": 0}, "on_each_pair's_order": {"agree": 6, "disagree": 0}, "mean_difference": -0.135, "mean_absolute_difference_as_percent_of_the_mean_size": 12.3, "mean_absolute_difference_in_changes_between_members_as_percent_of_their_mean_size": 29.7}, "B2GP-PLYP-D3(BJ) against ωB97M-V": {"on_each_member's_sign": {"agree": 4, "disagree": 0}, "on_each_pair's_order": {"agree": 5, "disagree": 0, "too_close_to_tell": 1}, "mean_difference": -0.305, "mean_absolute_difference_as_percent_of_the_mean_size": 22.7, "mean_absolute_difference_in_changes_between_members_as_percent_of_their_mean_size": 36.5}}}, {"quantity": "the peak of the total cross section for ionisation by electrons, in Å²", "methods_and_checks": ["The binary-encounter-Bethe (BEB) model, on PySCF's Hartree–Fock orbitals with its threshold moved to DFT's ionisation energy, or on G₀W₀'s levels from ωB97X-D3(BJ). Both have core potentials beyond Ne. On 1 measured peak cross section of a transition metal's compound, BEB on Hartree–Fock's levels is off by 0.30 Å² (2.0%), but that is too few to judge."], "members": [{"member": "TiCp2Cl2", "BEB on Hartree–Fock's levels": 30.3, "BEB on G₀W₀'s levels": 35.1}, {"member": "ZrCp2Cl2", "BEB on Hartree–Fock's levels": 30.7, "BEB on G₀W₀'s levels": 35.5}, {"member": "HfCp2Cl2", "BEB on Hartree–Fock's levels": 30.6, "BEB on G₀W₀'s levels": 35.3}, {"member": "MoCp2Cl2", "BEB on Hartree–Fock's levels": 32.9, "BEB on G₀W₀'s levels": 38.1}], "agreement": {"BEB on G₀W₀'s levels against BEB on Hartree–Fock's levels": {"on_each_member's_sign": {"agree": 4, "disagree": 0}, "on_each_pair's_order": {"agree": 6, "disagree": 0}, "mean_difference": 4.88, "mean_absolute_difference_as_percent_of_the_mean_size": 15.7, "mean_absolute_difference_in_changes_between_members_as_percent_of_their_mean_size": 19.0}}}, {"quantity": "the mean static electronic polarisability, in Å³", "methods_and_checks": ["ωB97M-V without its VV10 term, in PySCF, with all electrons in x2c-TZVPPall and diffuse functions. The polarisability is the electronic part alone, from the dipole in small static fields. The check that follows covers only the members that are marked as within it. On 16 measured polarisabilities (of hydrides, halides, three metallocenes and OsO4), ωB97M-V is off by a mean of 0.31 Å³ (3.6%), which passes the limit of 6% that was set beforehand, as do its trends."], "members": [{"member": "TiCp2Cl2", "ωB97M-V": 24.6}, {"member": "ZrCp2Cl2", "ωB97M-V": 24.8}, {"member": "HfCp2Cl2", "ωB97M-V": 24.4}, {"member": "MoCp2Cl2", "ωB97M-V": 24.6}]}]}